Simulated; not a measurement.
{"formula": "La2MoO5", "space_group": "I4/m", "property": "band gap", "method": {"name": "HSE06, without phonons or spin–orbit coupling", "program": "dft", "known_error": "In our one test on a magnet of a 4d or 5d metal HSE06's gap was about 2 eV wider than the measured one, and in 44 magnetic insulators of 3d metals it missed by 0.7 eV on average."}, "notes": ["Whether the gap is direct is judged in the zone of the magnetic cell, which is twice as large as the crystal's primitive cell and folds its bands.", "An atomic sphere holds only a third to three quarters of a 4d or 5d ion's spin.", "The remaining notes are on the crystal's structure and ground state.", "The gap in r²SCAN+U may be too narrow, but a U on Mo or W can also open a gap in a crystal that is really a metal.", "r²SCAN+U can choose the wrong magnetic order, or give one to a crystal that really has none.", "A U can give moments to a compound with one d electron that really has none, as it does the metal SrVO₃, and VO₂, whose ions really pair."], "caution": "Some of these results are doubtful; see the notes after them.", "structure": {"cell": {"a": 8.944, "c": 6.094}, "sites": [["La", "8h", 0.109, 0.321, 0], ["Mo", "4e", 0, 0, 0.2985], ["O", "4d", 0, 0.5, 0.25], ["O", "16i", 0.0936, 0.8122, 0.2342]], "relaxed_in": "r²SCAN+U (U = 2.7 eV on Mo)", "starting_structure": "a calculated one from the Open Quantum Materials Database"}, "values": {"band_gap_eV": 1.64, "gap_type": "direct", "least_direct_gap_eV": 1.64, "sizes_of_the_largest_moments_within_atomic_spheres_μB": {"Mo": 0.33}}, "ground_state": {"method": "r²SCAN+U", "program": "dft", "energy_above_hull_meV_per_atom": 97, "band_gap_eV": 1.4, "magnetic_order": "antiferromagnetic"}, "notes_on_the_results": {"notes": ["HSE06 can hold up moments and open a false gap in a compound of a 4d or 5d metal that is really a metal, as many ruthenates and molybdates are.", "The remaining notes are on the crystal's structure and ground state.", "A U works against bonds between atoms of Mo or W, and favours moments in their place: in our tests with r²SCAN, it removed the pairs of MoO₂'s measured structure, and took the real La₂Mo₂O₇ from 9 to 67 meV per atom above the hull. This crystal has such bonds, so its energy above the hull is probably too high. Here such atoms have moments and lie near enough to bond, so those moments, the structure and any gap may be false."]}, "run_times": {"this_property": ["HSE06 single point with band energies (32 atoms, 18 k-points, bands at 7 k-points, spin-polarised): 99 s on 16 vCPUs (AMD EPYC).", "PBEsol+U single point (32 atoms, 6 k-points, spin-polarised): 15 s on 4 vCPUs (AMD EPYC).", "HSE06 single point (32 atoms, 18 k-points, spin-polarised): 13 min on 16 vCPUs (AMD EPYC).", "Together these used 3.9 vCPU-hours."]}}